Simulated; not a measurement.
{"formula": "KZn4AsP2", "space_group": "R-3m", "property": "band gap", "method": {"name": "HSE06, without phonons or spin–orbit coupling, but for the values that name the coupling", "program": "dft", "known_error": "In our tests on 150 semiconductors to which it gave 1 to 4 eV, HSE06 missed the measured gap by 0.3 eV on average, and was up to about 1 eV too narrow in ionic ones."}, "notes": ["HSE06's band edges were sought on its k-mesh, at points where the ground state's bands lie at or near their edges, and where its own levels pointed to a narrower gap. So a place that symmetry doesn't fix is usually taken from those bands, and is only rough.", "In our tests on 16 gaps under 4 eV, HSE06 with the coupling was 0.2 eV narrower than measured on average, and it can be 1 eV narrower in an ionic crystal.", "Coordinates of k are in the reciprocal axes of the conventional cell."], "structure": {"cell": {"a": 4.054, "c": 34.715}, "sites": [["K", "3a", 0, 0, 0], ["Zn", "6c", 0, 0, 0.1982], ["Zn", "6c", 0, 0, 0.4114], ["As", "3b", 0, 0, 0.5], ["P", "6c", 0, 0, 0.266]], "relaxed_in": "r²SCAN", "starting_structure": "a calculated one from the Open Quantum Materials Database"}, "values": {"band_gap_eV": 1.19, "gap_type": "indirect", "valence_top_at": "Γ", "conduction_bottom_at": "near k = (0.41, 0, 1.26)", "least_direct_gap_eV": 1.36, "least_direct_gap_at": "Γ", "band_gap_with_spin_orbit_eV": 1.13}, "ground_state": {"method": "r²SCAN", "program": "dft", "energy_above_hull_meV_per_atom": 10, "band_gap_eV": 0.79, "magnetic_order": "none"}, "notes_on_the_results": {"notes": ["The gap with spin–orbit coupling is HSE06's, less the 0.06 eV that the coupling takes from the gap in r²SCAN on this structure.", "The remaining notes are on the crystal's structure and ground state.", "The crystal lies 10 meV per atom above another structure of this formula, one from our own calculations in space group Cmcm."]}, "run_times": {"this_property": ["HSE06 single point with band energies (8 atoms, 100 k-points, bands at 3 k-points): 19 s on 16 vCPUs (AMD EPYC).", "r²SCAN+SOC single point with band energies (8 atoms, 100 k-points, with a search for the band edges over many further k-points): 20 s on 16 vCPUs (Intel Xeon).", "Together these used 10 vCPU-minutes.", "Of these, the runs added for a study of the band edges with spin–orbit coupling (methods run: r²SCAN+SOC) used 5.3 vCPU-minutes.", "A calculation may also rest on runs that weren't added for it."]}}